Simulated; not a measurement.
{"conductor": "Mo (bcc)", "grain_boundary": "asymmetric 35.4° boundary (1 -4 1)/(-11 -4 5) (Σ27)", "guest": "C", "series": ["C at the asymmetric 35.4° boundary (1 -4 1)/(-11 -4 5) (Σ27) of Mo (bcc)", "1.58 guests per nm² at the asymmetric 35.4° boundary (1 -4 1)/(-11 -4 5) (Σ27) of Mo (bcc)"], "method_of_the_energies": "Plane-wave PAW DFT in our DFT code, at 0 K, without vibrations or spin–orbit coupling. The periodic cell has 252 atoms, and two boundaries about 16 Å apart, which an inversion makes alike. r²SCAN relaxed its atoms (to 0.015 eV/Å, on a coarser mesh, and without the program's test for saddles) and its third vector. The energies are single points on a mesh of 16 k-points in the whole zone, in a single layer along the normal, with a Gaussian smearing of 0.15 eV extrapolated to none, and with the search for lower electronic states on. Those in PBEsol and RPBE are on r²SCAN's structures, scaled evenly to each method's own bulk volume. The plane waves fade out smoothly around 540 eV in r²SCAN, 510 eV in PBEsol and 510 eV in RPBE. The segregation energy is the mean cost of moving a guest to the boundary from the perfect crystal, so a negative one favours the boundary. In the perfect crystal the guest has the lowest of 2 forms that r²SCAN relaxed, in holes that a learned potential proposed or in an atom's place. That cell is fixed, and has 144 sites and 64 k-points. Any of the host's atoms that are gained or lost count at the bulk's energy. The clean boundary has the same cutoffs and k-points.", "method_of_the_resistance": "Landauer transmission at zero bias between two semi-infinite perfect crystals, from plane-wave PAW DFT in our DFT code, in r²SCAN, PBEsol and LAK (the meta-GGA of Lebeda, Aschebrock and Kümmel), all on one structure. The junction's potential comes from a slab of 368 atoms, with about 15 Å or more of each crystal, k-points that span 38 Å or more, a Gaussian smearing of 0.1 eV and no search for lower electronic states. Each crystal's potential comes from a bulk run of its own. The plane waves fade out smoothly around 540 eV in r²SCAN, 510 eV in PBEsol and 570 eV in LAK. The conductance per area, G, is averaged over the electrons' energies at 300 K, with the atoms at rest, and is summed over 42 inequivalent k-points in r²SCAN, on a fixed mesh of 10×8. With G₁ and G₂ the perfect crystals' ballistic conductances, the specific resistance is 1/G − (1/G₁ + 1/G₂)/2, a formula that takes the arriving electrons' directions to be randomised. 1 fΩ m² is 10⁻¹⁵ Ω m². The junction is one boundary of the periodic cell, cut midway to the next on each side, and not relaxed again. The program's second, refined self-consistent run was left out.", "structure_found_by": "The clean boundary is the lowest that r²SCAN relaxed after a search on learned potentials. Each of its repeats was given 2 guests. 2 independent searches, and one more from their best, made 5,736 trials on the learned NEP89 and PET-MAD-XS, many with annealing, that varied the guests' places and the host's atoms. The learned PET-MAD ranked the best, and another learned potential annealed the lowest again. r²SCAN relaxed 10 candidates, and this is the lowest that ended soundly, as the relaxation's mesh ranked them. No larger repeat was tried, and the search kept the boundary to a layer about 10 Å thick. The host could rebuild, so the added resistance includes any change of the host's own form, and the segregation energy any gain that the clean boundary's search had missed.", "tests": "For three lone O and C atoms at such boundaries in Ru and Cu, finer meshes at the boundary changed the segregation energy by at most 0.025 eV (2.5%). A finer sum over k-points, with 15 Å of each crystal in place of 11, changed the added resistance by at most 3% of itself. Thicker grains weren't tested with a guest. Without one, grains about 1.7 times as thick changed the resistance by 7% in MoSi2, by 4% in Cu and by under 2% in seven other conductors. On 15 ordered grain boundaries in 11 conductors, 25 Å of each crystal in the slab changed the resistance by at most 0.5%. As a second code, SIESTA with TBtrans repeated 21 of our smaller general boundaries and faults in PBEsol, on the same structures and by the same formula. Of those, 9 had guests, and all were drawn at random. Our DFT code's whole resistance differed from SIESTA's by a median 0.9%, and by at most 19%.", "lab_check": "We found no usable measurement of what a known amount of an impurity adds to a boundary's resistance. On elemental metals' clean boundaries this method missed its lab check, as in earlier studies, since real polycrystals resisted up to several times as much. These energies haven't been compared with measurements.", "geometry": {"chosen": "At random, from the boundaries with unlike planes on the two sides that fit a small periodic cell, are turned by over 15° and lie over 10° from a symmetric one, leaving out those near Σ3 to Σ11. It stands for a general boundary, but isn't a draw from a real film's.", "lower grain": {"plane": "(1 -4 1)", "along_x": "[-1 -1 -3]"}, "upper grain": {"plane": "(-11 -4 5)", "along_x": "[-1 -1 -3]"}, "disorientation_deg": 35.4, "that_smallest_equivalent_rotation's_axis_from_the_boundary's_normal_deg": 18, "sigma": 27, "largest_strain_of_either_grain_in_the_plane_percent": 0.0, "r²SCAN_lattice_constants_A": [3.151, 3.151, 3.151]}, "doubts": ["Some of these results are doubtful; see the notes after them."], "guests_per_nm2": 1.58, "segregation_energy_eV": {"r²SCAN": -2.84, "PBEsol": -2.84, "RPBE": -2.59}, "resistance": {"r²SCAN": {"specific_resistance_fOhm_m2": 0.98, "conductance_per_fOhm_m2": 0.5554, "perfect_crystal's_ballistic_conductance_per_fOhm_m2": {"lower grain": 1.23, "upper grain": 1.21}, "percent_of_channels_reflected": {"lower grain": 54.8, "upper grain": 54.1}, "percent_that_must_reflect_for_want_of_a_channel_at_the_same_wavevector_of_this_cell": {"lower grain": 3.0, "upper grain": 2.0}, "change_in_the_resistance_on_every_other_k_point_percent": -1.4}, "PBEsol": {"specific_resistance_fOhm_m2": 0.934, "conductance_per_fOhm_m2": 0.5787, "perfect_crystal's_ballistic_conductance_per_fOhm_m2": {"lower grain": 1.27, "upper grain": 1.25}, "percent_of_channels_reflected": {"lower grain": 54.4, "upper grain": 53.7}, "percent_that_must_reflect_for_want_of_a_channel_at_the_same_wavevector_of_this_cell": {"lower grain": 3.0, "upper grain": 2.0}, "change_in_the_resistance_on_every_other_k_point_percent": -0.9}, "LAK": {"specific_resistance_fOhm_m2": 1.04, "conductance_per_fOhm_m2": 0.5288, "perfect_crystal's_ballistic_conductance_per_fOhm_m2": {"lower grain": 1.19, "upper grain": 1.16}, "percent_of_channels_reflected": {"lower grain": 55.4, "upper grain": 54.6}, "percent_that_must_reflect_for_want_of_a_channel_at_the_same_wavevector_of_this_cell": {"lower grain": 4.0, "upper grain": 2.0}, "change_in_the_resistance_on_every_other_k_point_percent": -1.4}}, "its_range_across_methods_as_percent_of_their_mean": 10.8, "resistivity_that_one_such_boundary_across_a_line_every_10_nm_would_add_uOhm_cm": {"r²SCAN": 9.8, "PBEsol": 9.34, "LAK": 10.4}, "the_clean_boundary": {"r²SCAN_energy_J_m2": 2.17, "specific_resistance_fOhm_m2": {"r²SCAN": 0.944, "PBEsol": 0.908, "LAK": 0.996}}, "added_resistance": {"fOhm_m2": {"r²SCAN": 0.036, "PBEsol": 0.026, "LAK": 0.044}, "as_percent_of_the_clean": {"r²SCAN": 3.8, "PBEsol": 2.8, "LAK": 4.4}, "agreement": "Every method has the resistance rise.", "fOhm_m2_on_every_other_k_point": {"r²SCAN": 0.023, "PBEsol": 0.015, "LAK": 0.035}}, "the_boundary": {"about": "In r²SCAN, against the perfect crystal with as many atoms. An atom is disturbed if its dozen or so nearest neighbours lie, as a root mean square, over 0.27 Å from their places on either side. Those counts, the distances and the holes are of the host's atoms alone. A guest's neighbours reach to 1.25 times its shortest bond to another element, allowing for the atoms' sizes.", "guests": [{"height_over_the_boundary's_plane_A": -0.9, "neighbours_A": [["Mo", 2.06], ["Mo", 2.21], ["Mo", 2.22], ["Mo", 2.25], ["Mo", 2.32], ["Mo", 2.33], ["Mo", 2.35]], "Voronoi_volume_A3": 10.5, "Bader_charge_e": -1.52}, {"height_over_the_boundary's_plane_A": -0.9, "neighbours_A": [["Mo", 2.06], ["Mo", 2.21], ["Mo", 2.23], ["Mo", 2.25], ["Mo", 2.32], ["Mo", 2.33], ["Mo", 2.35]], "Voronoi_volume_A3": 10.5, "Bader_charge_e": -1.52}], "the_guest_in_the_bulk": {"sort": "an added atom", "neighbours_A": [["Mo", 1.95], ["Mo", 1.95], ["Mo", 2.18], ["Mo", 2.18], ["Mo", 2.18], ["Mo", 2.18]], "Voronoi_volume_A3": 9.2, "Bader_charge_e": -1.56}, "with_the_guests": {"repeat's_area_A2": 126.3, "excess_volume_A3_per_A2": 0.26, "disturbed_atoms_per_nm2": 33.2, "thickness_of_their_layer_A": 6.0, "change_in_pairs_within_3.8_A_per_nm2": {"Mo–Mo": -7.9}, "shortest_distances_A": {"Mo–Mo": {"here": 2.44, "in_the_bulk": 2.73}}, "roomiest_hole's_distance_to_its_atoms_A": {"here": 2.18, "in_the_bulk": 1.76}}, "clean": {"repeat's_area_A2": 126.3, "excess_volume_A3_per_A2": 0.23, "disturbed_atoms_per_nm2": 28.5, "thickness_of_their_layer_A": 4.8, "change_in_pairs_within_3.8_A_per_nm2": {"Mo–Mo": -9.5}, "shortest_distances_A": {"Mo–Mo": {"here": 2.41, "in_the_bulk": 2.73}}, "roomiest_hole's_distance_to_its_atoms_A": {"here": 2.3, "in_the_bulk": 1.76}}}, "structure": {"repeat_in_the_plane_A": [[10.4499, 0.0, 0.0], [0.475, 12.0915, 0.0]], "lower_crystal": {"fills_the_heights_below_A": 0.0, "vectors_A": [[-1.9, -4.0305, 0.0], [5.225, 0.0, 0.0], [-2.85, -1.1196, 0.7426]], "atoms_A": [["Mo", 7.837, 8.621, -0.371]]}, "atoms_between_A": [["Mo", 8.313, 3.467, 0.349], ["Mo", 3.088, 3.467, 0.349], ["Mo", 6.89, 11.531, 0.391], ["Mo", 1.665, 11.531, 0.391], ["Mo", 10.215, 7.501, 0.402], ["Mo", 4.99, 7.501, 0.402], ["Mo", 0.235, 2.35, 1.09], ["Mo", 5.46, 2.35, 1.09], ["Mo", 7.361, 6.384, 1.117], ["Mo", 2.136, 6.384, 1.117], ["Mo", 4.04, 10.409, 1.135], ["Mo", 9.265, 10.409, 1.135], ["Mo", 9.735, 5.268, 1.836], ["Mo", 4.51, 5.268, 1.836], ["Mo", 2.613, 1.221, 1.848], ["Mo", 7.838, 1.221, 1.848], ["Mo", 6.412, 9.29, 1.891], ["Mo", 1.187, 9.29, 1.891], ["Mo", 1.662, 4.145, 2.55], ["Mo", 6.887, 4.145, 2.551], ["Mo", 10.213, 0.101, 2.605], ["Mo", 4.988, 0.101, 2.605], ["Mo", 8.783, 8.179, 2.621], ["Mo", 3.558, 8.179, 2.621], ["Mo", 9.273, 3.015, 3.307], ["Mo", 4.048, 3.015, 3.307], ["Mo", 5.942, 7.066, 3.379], ["Mo", 0.717, 7.066, 3.379], ["Mo", 7.838, 11.067, 3.393], ["Mo", 2.613, 11.067, 3.393], ["Mo", 1.189, 1.885, 4.043], ["Mo", 6.414, 1.885, 4.043], ["Mo", 3.072, 5.954, 4.069], ["Mo", 8.297, 5.954, 4.069], ["Mo", 10.2, 9.963, 4.133], ["Mo", 4.975, 9.963, 4.133], ["Mo", 5.465, 4.84, 4.749], ["Mo", 0.24, 4.839, 4.749], ["Mo", 3.566, 0.766, 4.823], ["Mo", 8.791, 0.766, 4.823], ["Mo", 2.108, 8.842, 4.895], ["Mo", 7.333, 8.842, 4.895], ["Mo", 2.638, 3.687, 5.427], ["Mo", 7.863, 3.687, 5.428], ["Mo", 4.432, 7.768, 5.567], ["Mo", 9.657, 7.768, 5.567], ["Mo", 1.181, 11.746, 5.606], ["Mo", 6.406, 11.746, 5.606], ["Mo", 5.03, 2.567, 6.247], ["Mo", 10.255, 2.567, 6.247], ["Mo", 3.561, 10.601, 6.417], ["Mo", 8.786, 10.601, 6.417], ["Mo", 1.561, 6.727, 6.484], ["Mo", 6.786, 6.728, 6.485], ["Mo", 3.951, 5.59, 6.937], ["Mo", 9.176, 5.59, 6.937], ["Mo", 2.157, 1.441, 7.0], ["Mo", 7.382, 1.441, 7.0], ["Mo", 5.861, 9.439, 7.156], ["Mo", 0.636, 9.439, 7.156], ["Mo", 1.312, 4.393, 7.469], ["Mo", 6.537, 4.393, 7.469], ["C", 10.346, 7.429, 7.76], ["C", 5.12, 7.429, 7.76], ["Mo", 9.769, 0.367, 7.802], ["Mo", 4.545, 0.367, 7.802], ["Mo", 3.293, 8.28, 8.206], ["Mo", 8.518, 8.279, 8.208], ["Mo", 3.705, 3.274, 8.314], ["Mo", 8.93, 3.274, 8.314], ["Mo", 2.06, 11.018, 8.504], ["Mo", 7.285, 11.017, 8.504], ["Mo", 5.106, 5.709, 9.205], ["Mo", 10.332, 5.709, 9.205], ["Mo", 6.226, 2.959, 9.418], ["Mo", 1.001, 2.959, 9.418], ["Mo", 4.519, 10.575, 9.651], ["Mo", 9.744, 10.575, 9.651], ["Mo", 2.662, 0.926, 9.751], ["Mo", 7.887, 0.926, 9.751], ["Mo", 5.991, 8.283, 9.764], ["Mo", 0.766, 8.284, 9.765], ["Mo", 7.498, 5.944, 10.055], ["Mo", 2.273, 5.944, 10.057], ["Mo", 8.774, 3.697, 10.758], ["Mo", 3.549, 3.697, 10.758], ["Mo", 10.193, 1.305, 10.829], ["Mo", 4.968, 1.305, 10.829], ["Mo", 3.1, 8.835, 11.076], ["Mo", 8.325, 8.835, 11.076], ["Mo", 6.879, 11.11, 11.086], ["Mo", 1.654, 11.11, 11.086], ["Mo", 9.759, 6.559, 11.521], ["Mo", 4.534, 6.559, 11.521], ["Mo", 0.723, 4.208, 11.811], ["Mo", 5.948, 4.208, 11.811], ["Mo", 2.103, 1.868, 12.134], ["Mo", 7.328, 1.868, 12.134], ["Mo", 4.037, 11.631, 12.293], ["Mo", 9.262, 11.632, 12.293], ["Mo", 5.466, 9.341, 12.433], ["Mo", 10.691, 9.341, 12.433], ["Mo", 1.68, 7.059, 12.642], ["Mo", 6.905, 7.059, 12.642], ["Mo", 8.303, 4.759, 13.039], ["Mo", 3.078, 4.759, 13.039], ["Mo", 9.723, 2.386, 13.327], ["Mo", 4.498, 2.386, 13.327], ["Mo", 0.696, 0.076, 13.534], ["Mo", 5.921, 0.076, 13.534], ["Mo", 2.612, 9.858, 13.707], ["Mo", 7.837, 9.858, 13.707], ["Mo", 9.263, 7.596, 13.922], ["Mo", 4.038, 7.596, 13.922], ["Mo", 5.46, 5.255, 14.232], ["Mo", 0.235, 5.255, 14.232], ["Mo", 1.651, 2.926, 14.541], ["Mo", 6.876, 2.926, 14.541], ["Mo", 8.301, 0.597, 14.789], ["Mo", 3.076, 0.597, 14.789], ["Mo", 10.212, 10.401, 14.987], ["Mo", 4.987, 10.401, 14.987], ["Mo", 6.407, 8.092, 15.174], ["Mo", 1.182, 8.092, 15.174], ["Mo", 7.836, 5.788, 15.448], ["Mo", 2.611, 5.788, 15.448]], "upper_crystal": {"fills_the_heights_above_A": 15.604, "vectors_A": [[-5.225, 0.0, 0.0], [-0.475, -12.0915, 0.0], [1.425, -2.3138, 0.2475]], "atoms_A": [["Mo", 7.83, 5.772, 15.481]]}}, "notes_on_the_results": {"doubts": ["The host has changed its form, which the added resistance includes. With the guests taken out again, r²SCAN relaxes it to 0.07 eV a repeat above the clean form, where it has 0.936 fΩ m² against the clean form's 0.944."]}, "run_times": ["search for the boundary's low forms, on the learned potentials NEP89, PET-MAD-XS and PET-MAD, 3 runs: 4,028 to 4,100 s each on 32 vCPUs (AMD EPYC).", "anneals by molecular dynamics, and relaxations with a learned potential, and not DFT (252 atoms): 323 s on one shared H100.", "r²SCAN relaxation of a form of the boundary, in our DFT code, 10 runs (252 to 256 atoms): 191 to 1,153 s each on 32 vCPUs (AMD EPYC, Intel Xeon).", "r²SCAN single points of the grains' perfect crystals, in our DFT code, 2 runs (1 atoms): 8 to 16 s each on one H200.", "r²SCAN relaxation of the clean boundary, in our DFT code (248 atoms): 13 s on one H200.", "relaxations of the guest in the perfect crystal's holes, on the learned potential PET-MAD (145 atoms): 44 s on 32 vCPUs (AMD EPYC).", "r²SCAN relaxation of the guest in the perfect crystal, in our DFT code, 2 runs (144 to 145 atoms): 14 to 24 s each on one H200.", "r²SCAN single point of the perfect supercell, in our DFT code, 2 runs (144 atoms): 8 to 79 s each on one H200.", "r²SCAN single point of the guest in the perfect crystal, in our DFT code (145 atoms): 89 s on one H200.", "PBEsol relaxation of the bulk, in our DFT code (1 atoms): 7 s on 16 vCPUs (AMD EPYC).", "PBEsol single point of the guest in the perfect crystal, in our DFT code (145 atoms): 55 s on one H200.", "PBEsol single point of the perfect supercell, in our DFT code (144 atoms): 38 s on one H200.", "RPBE relaxation of the bulk, in our DFT code (1 atoms): 9 s on 16 vCPUs (AMD EPYC).", "RPBE single point of the guest in the perfect crystal, in our DFT code (145 atoms): 60 s on one H100.", "RPBE single point of the perfect supercell, in our DFT code (144 atoms): 38 s on one H200.", "r²SCAN single point of the bicrystal with its guests, in our DFT code (252 atoms): 214 s on one H100.", "PBEsol single point of the bicrystal with its guests, in our DFT code (252 atoms): 102 s on one H100.", "PBEsol single points of the grains' perfect crystals, in our DFT code (1 atoms): 12 s on one H200.", "RPBE single point of the bicrystal with its guests, in our DFT code (252 atoms): 117 s on one H100.", "RPBE single points of the grains' perfect crystals, in our DFT code (1 atoms): 26 s on one H200.", "r²SCAN single point of the bicrystal, in our DFT code (248 atoms): 186 s on one H200.", "PBEsol single point of the bicrystal, in our DFT code (248 atoms): 91 s on one H200.", "RPBE single point of the bicrystal, in our DFT code (248 atoms): 102 s on one H200.", "r²SCAN transmission in our DFT code, 2 runs (366 to 368 atoms): 582 to 590 s each on one H100.", "PBEsol transmission in our DFT code (368 atoms): 372 s on one H100.", "LAK transmission in our DFT code (368 atoms): 644 s on one H100.", "r²SCAN transmission in our DFT code (366 atoms): 341 s on one H200.", "PBEsol transmission in our DFT code (366 atoms): 330 s on one H200.", "LAK transmission in our DFT code (366 atoms): 398 s on one H200.", "r²SCAN relaxation of the boundary with its guests taken out again, in our DFT code (248 atoms): 31 s on one H100."]}